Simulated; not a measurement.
{"material": "amorphous Nd₁O₀.₉₁N₀.₃₉ on 4H-SiC", "family": "amorphous insulators on GaN and silicon carbide", "design": {"channel": "4H-SiC", "host": "Nd", "guest": null, "share": 0.4, "nitrogen": 0.3}, "what": "one cell of amorphous Nd₁O₀.₉₁N₀.₃₉", "formula": "Nd40N16O36", "method": "Quenched from the melt with the learned potential PET-MAD, which also gave the vibrations, and relaxed with its cell in r²SCAN (our DFT code). The gap with vibrations is from one snapshot, so its difference from the gap at rest is noisy. A gap is at Γ. It passes over one filled level for every 20 anions, and up to as many empty ones that are spread over fewer than ten atoms. The optical permittivity is from r²SCAN in VASP.", "check_against_measurements": {"summary": "Barriers for holes were compared with 18 photoemission values from three groups, mostly of simple oxides on GaN. A change of insulator within one group's values was 0.63 eV off, against 1.03 eV for predicting no change, but among the metal oxides alone it was hardly better than predicting no change. Barriers for electrons failed the same check (1.6 eV off, no better than no change), and oxynitrides, the interface's own dipole and the other properties are unchecked.", "properties": {"barrier for holes": {"bar": "missed, with an error in a change of 0.63 eV, where 0.5 was allowed and predicting no change gives 1.03", "least_change_taken_as_resolved": "0.65 eV"}}, "failed": {"barrier for electrons": "an error in a change of 1.63 eV, against a bar of 0.50 and 1.60 for predicting no change"}}, "known_limit": "Against 12 measured cases on GaN and SiC, ten of this method's conduction edges were within about 0.8 eV, as often high as low. MgO's was about 3 eV too low, and that of an oxide of Al and Ti 1.5 eV too high. So a change in the barrier for electrons between insulators was no better than predicting none. Where our DFT code holds a lanthanide's 4f shell in the core, it uses pslibrary's PAW files with an added f projector. That projector was set by agreement with VASP, so a repeat in VASP isn't wholly independent.", "caveats": ["The learned potential treated Nd as La. DFT has Nd with its 4f shell in the core, so the edges leave out any 4f levels.", "By our own rule, a cell is partly crystallised if its cations' strongest Bragg peak is over half a perfect crystal's. Glassy ones have 0.15 to 0.4 of it, and some lie between.", "The hybrid's gaps of these glasses can miss those of real films by about 2 eV either way. Silica's is 9.9 eV against a measured 8.9 (Afanas'ev and Stesmans, 2000), and MgO's barriers on GaN are 2.3 eV for holes and 0.1 for electrons, against a measured 1.2 and 2.8 (Supardan and colleagues, 2019)."], "quench_ps": 13.8, "partly_crystallised": false, "density_g_cm3": 6.271, "optical_permittivity_zz": 4.928, "gap_ev": {"r2scan": 2.209, "hse06": 2.871, "dielectric_dependent_pbe0": 3.261, "dielectric_dependent_pbe0_with_vibrations": 3.187}, "cations": {"Nd": {"anions_around": 5.525, "median_bond_angstrom": 2.407}}, "largest_force_left_ev_angstrom": 0.044, "structure_from_learned_potential": {"lattice_angstrom": [[12.179, 0.0, 0.0], [0.0, 12.179, 0.0], [0.0, 0.0, 12.179]], "sites_fractional": [["N", 0.3481, 0.6798, 0.2596], ["Nd", 0.8261, 0.8723, 0.6554], ["O", 0.9941, 0.0652, 0.0209], ["O", 0.7795, 0.7148, 0.015], ["O", 0.1682, 0.0942, 0.6532], ["O", 0.4968, 0.0405, 0.9309], ["O", 0.8966, 0.453, 0.9269], ["Nd", 0.88, 0.5923, 0.781], ["Nd", 0.6187, 0.7426, 0.9013], ["Nd", 0.6019, 0.0669, 0.0981], ["N", 0.127, 0.5606, 0.0825], ["N", 0.0848, 0.9297, 0.4732], ["Nd", 0.3191, 0.474, 0.7891], ["Nd", 0.5069, 0.3826, 0.1185], ["Nd", 0.369, 0.738, 0.652], ["N", 0.706, 0.7343, 0.6], ["O", 0.4797, 0.3895, 0.325], ["Nd", 0.6794, 0.0807, 0.3976], ["O", 0.2384, 0.434, 0.6085], ["Nd", 0.7198, 0.7853, 0.1872], ["Nd", 0.0357, 0.6429, 0.2285], ["O", 0.6358, 0.5295, 0.1903], ["O", 0.9747, 0.244, 0.7756], ["N", 0.2658, 0.0022, 0.2882], ["O", 0.2895, 0.8972, 0.7349], ["Nd", 0.8218, 0.26, 0.9014], ["N", 0.7453, 0.095, 0.9595], ["O", 0.9934, 0.1035, 0.3014], ["Nd", 0.7929, 0.5084, 0.081], ["O", 0.6804, 0.3687, 0.0128], ["Nd", 0.3612, 0.0433, 0.6161], ["Nd", 0.9335, 0.9112, 0.343], ["Nd", 0.0282, 0.3635, 0.3359], ["N", 0.4226, 0.4148, 0.943], ["O", 0.3906, 0.8777, 0.5157], ["N", 0.204, 0.719, 0.5708], ["Nd", 0.1365, 0.1079, 0.4293], ["O", 0.5757, 0.0474, 0.5799], ["Nd", 0.845, 0.3038, 0.6144], ["O", 0.0847, 0.8211, 0.2456], ["O", 0.7013, 0.2591, 0.4841], ["Nd", 0.8496, 0.9339, 0.9673], ["O", 0.6867, 0.5297, 0.4362], ["N", 0.8043, 0.9627, 0.1811], ["Nd", 0.8754, 0.1493, 0.1631], ["O", 0.9684, 0.9438, 0.8007], ["Nd", 0.5849, 0.8435, 0.4957], ["O", 0.4277, 0.7085, 0.847], ["O", 0.5315, 0.0248, 0.2928], ["O", 0.2058, 0.2899, 0.3231], ["O", 0.5805, 0.7756, 0.3191], ["Nd", 0.2305, 0.8175, 0.3952], ["Nd", 0.5943, 0.4105, 0.8465], ["N", 0.9529, 0.7238, 0.6413], ["O", 0.2384, 0.0509, 0.9532], ["O", 0.4907, 0.6574, 0.5216], ["N", 0.4517, 0.2017, 0.1104], ["Nd", 0.1597, 0.9664, 0.1299], ["Nd", 0.3668, 0.8972, 0.9137], ["N", 0.2892, 0.8356, 0.0726], ["N", 0.8486, 0.4916, 0.6265], ["Nd", 0.2994, 0.6425, 0.0772], ["Nd", 0.5347, 0.2563, 0.5986], ["Nd", 0.8469, 0.6336, 0.4792], ["N", 0.8749, 0.3877, 0.2204], ["Nd", 0.3832, 0.1573, 0.2905], ["Nd", 0.1022, 0.8693, 0.6548], ["O", 0.1033, 0.5257, 0.7913], ["Nd", 0.0829, 0.4329, 0.9512], ["N", 0.3621, 0.2101, 0.4977], ["Nd", 0.1384, 0.2796, 0.6674], ["Nd", 0.3199, 0.3854, 0.4378], ["Nd", 0.428, 0.863, 0.2164], ["O", 0.7136, 0.8877, 0.8203], ["Nd", 0.093, 0.5723, 0.5935], ["O", 0.6822, 0.5789, 0.8191], ["O", 0.0373, 0.5461, 0.3999], ["O", 0.4499, 0.1672, 0.7465], ["O", 0.4806, 0.4324, 0.6831], ["O", 0.869, 0.7187, 0.2986], ["Nd", 0.6241, 0.0686, 0.7949], ["O", 0.5625, 0.8478, 0.0706], ["O", 0.2176, 0.3109, 0.8443], ["O", 0.0191, 0.278, 0.51], ["Nd", 0.703, 0.3742, 0.3217], ["Nd", 0.0804, 0.0867, 0.8513], ["Nd", 0.3684, 0.1992, 0.9302], ["O", 0.7025, 0.1923, 0.2416], ["Nd", 0.5089, 0.5966, 0.3364], ["O", 0.7796, 0.9323, 0.4679], ["N", 0.6972, 0.2599, 0.7534], ["Nd", 0.6276, 0.5615, 0.6159]]}, "structure_after_r2scan": {"lattice_angstrom": [[12.1, 0.721, 0.137], [0.721, 12.209, -0.217], [0.137, -0.217, 11.823]], "sites_fractional": [["N", 0.3411, 0.6772, 0.2542], ["Nd", 0.809, 0.8684, 0.6334], ["O", 0.9705, 0.1179, 0.9936], ["O", 0.7685, 0.6838, 0.0322], ["O", 0.1818, 0.1379, 0.627], ["O", 0.4879, 0.0388, 0.9149], ["O", 0.9043, 0.4405, 0.9369], ["Nd", 0.9009, 0.5775, 0.7873], ["Nd", 0.6443, 0.7645, 0.8966], ["Nd", 0.6033, 0.0576, 0.0976], ["N", 0.1278, 0.548, 0.0971], ["N", 0.0592, 0.9295, 0.4794], ["Nd", 0.3188, 0.4181, 0.7888], ["Nd", 0.515, 0.3672, 0.1279], ["Nd", 0.3627, 0.773, 0.6474], ["N", 0.7106, 0.7342, 0.5757], ["O", 0.4785, 0.4071, 0.3319], ["Nd", 0.6367, 0.0925, 0.4088], ["O", 0.2467, 0.4099, 0.5991], ["Nd", 0.7302, 0.7938, 0.1885], ["Nd", 0.056, 0.6422, 0.2534], ["O", 0.6362, 0.5071, 0.2156], ["O", 0.9584, 0.2321, 0.756], ["N", 0.2638, 0.9802, 0.2787], ["O", 0.2477, 0.9197, 0.7522], ["Nd", 0.8245, 0.2588, 0.902], ["N", 0.7293, 0.1111, 0.9568], ["O", 0.997, 0.0791, 0.2813], ["Nd", 0.7923, 0.4991, 0.1005], ["O", 0.6833, 0.3776, 0.0148], ["Nd", 0.3748, 0.0806, 0.6123], ["Nd", 0.9266, 0.9136, 0.335], ["Nd", 0.0288, 0.3568, 0.3414], ["N", 0.4128, 0.4485, 0.967], ["O", 0.3824, 0.9061, 0.5184], ["N", 0.2125, 0.7179, 0.5643], ["Nd", 0.1138, 0.0972, 0.4375], ["O", 0.5804, 0.0307, 0.6047], ["Nd", 0.8312, 0.3155, 0.6085], ["O", 0.0895, 0.8184, 0.247], ["O", 0.6985, 0.2462, 0.4914], ["Nd", 0.8616, 0.964, 0.9506], ["O", 0.7203, 0.4794, 0.5019], ["N", 0.8132, 0.9579, 0.1563], ["Nd", 0.8644, 0.1537, 0.1672], ["O", 0.9819, 0.9636, 0.7948], ["Nd", 0.5771, 0.8468, 0.4738], ["O", 0.4783, 0.7524, 0.8063], ["O", 0.5305, 0.9979, 0.2831], ["O", 0.2055, 0.2582, 0.335], ["O", 0.5774, 0.758, 0.3008], ["Nd", 0.2283, 0.8206, 0.3915], ["Nd", 0.5914, 0.4475, 0.863], ["N", 0.9531, 0.7161, 0.6432], ["O", 0.2342, 0.0589, 0.9746], ["O", 0.4895, 0.6832, 0.5167], ["N", 0.4439, 0.1992, 0.1194], ["Nd", 0.1518, 0.9582, 0.13], ["Nd", 0.3632, 0.902, 0.9064], ["N", 0.2908, 0.8205, 0.0535], ["N", 0.931, 0.4692, 0.6329], ["Nd", 0.294, 0.6257, 0.0705], ["Nd", 0.5454, 0.2927, 0.6156], ["Nd", 0.857, 0.611, 0.4889], ["N", 0.8712, 0.3592, 0.2316], ["Nd", 0.369, 0.127, 0.2821], ["Nd", 0.0823, 0.8562, 0.6534], ["O", 0.1179, 0.5057, 0.7986], ["Nd", 0.0869, 0.4204, 0.9673], ["N", 0.4297, 0.1941, 0.4703], ["Nd", 0.0939, 0.3163, 0.6686], ["Nd", 0.3265, 0.3571, 0.4277], ["Nd", 0.4271, 0.8463, 0.1965], ["O", 0.7309, 0.9014, 0.8157], ["Nd", 0.1154, 0.5744, 0.5946], ["O", 0.6988, 0.5856, 0.8098], ["O", 0.0541, 0.5308, 0.4097], ["O", 0.4339, 0.2208, 0.7548], ["O", 0.482, 0.4619, 0.6944], ["O", 0.8732, 0.7063, 0.304], ["Nd", 0.6205, 0.088, 0.797], ["O", 0.5707, 0.8598, 0.0619], ["O", 0.1988, 0.2842, 0.8528], ["O", 0.9972, 0.2592, 0.4947], ["Nd", 0.699, 0.3655, 0.3368], ["Nd", 0.1002, 0.0904, 0.8301], ["Nd", 0.3558, 0.1881, 0.9488], ["O", 0.6783, 0.1942, 0.2428], ["Nd", 0.4959, 0.5987, 0.3381], ["O", 0.7567, 0.9337, 0.4449], ["N", 0.687, 0.2876, 0.7552], ["Nd", 0.6143, 0.5935, 0.6307]]}, "run_times": ["r²SCAN and HSE06 on the channel's crystal in our DFT code (8 atoms): 8 s on 16 vCPUs (Intel Xeon).", "melt, quench and vibrations of the glass with PET-MAD, 6 runs (92 atoms): 1,351 to 1,465 s each on 4 vCPUs (AMD EPYC).", "r²SCAN relaxation of the glass in our DFT code, 6 runs (92 atoms): 174 to 1,582 s each on 16 vCPUs (AMD EPYC, Intel Xeon).", "levels of the glass in our DFT code, once with HSE06 and twice with dielectric-dependent PBE0, 6 runs (92 atoms): 245 to 805 s each on 16 vCPUs (AMD EPYC, Intel Xeon).", "melt and quench of the insulator on the channel with PET-MAD, 10 runs (266 atoms): 757 to 1,638 s each on 16 vCPUs (AMD EPYC, Intel Xeon).", "r²SCAN relaxation of the stack in our DFT code, 10 runs (362 atoms): 244 to 1,199 s each on 16 vCPUs (AMD EPYC, Intel Xeon)."]}